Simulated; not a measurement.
{"formula": "CeNbO4Cl", "space_group": "C2/m", "property": "Bader charges", "method": {"name": "r²SCAN, with Bader's analysis of the density", "program": "our DFT code", "known_error": "In our tests on over 100 crystals, our DFT code's and VASP's mean charges of an element differed by 0.01 e in the median, and by about 0.3 e at most, in perchlorates, where our DFT code's match a calculation with all the electrons."}, "notes": ["A Bader charge is not an oxidation state: in a salt it's usually smaller, and in an alloy it also counts how the atoms share the space.", "Our own script averages the atoms' charges, and gives any maximum of the density on a bond between two like atoms of a non-metal or metalloid to those atoms.", "The remaining notes are on the crystal's structure and ground state.", "The gap in r²SCAN is typically 20 to 30% too narrow, by our tests."], "structure": {"cell": {"a": 10.602, "b": 7.237, "c": 6.943, "beta": 109.14}, "sites": [["Ce", "4i", 0.232, 0, 0.1248], ["Nb", "4i", 0.3671, 0, 0.7402], ["O", "4i", 0.3064, 0, 0.4625], ["O", "4i", 0.4487, 0, 0.1702], ["O", "8j", 0.2084, 0.3051, 0.1596], ["Cl", "4i", 0.0047, 0, 0.7655]], "relaxed_in": "r²SCAN", "starting_structure": "a calculated one from the Alexandria database"}, "values": {"mean_charges_e": {"Ce": 2.45, "Nb": 2.76, "O": -1.14, "Cl": -0.65}, "mean_basin_volumes_Å3": {"Ce": 15.7, "Nb": 11.5, "O": 16.3, "Cl": 31.5}}, "ground_state": {"method": "r²SCAN", "program": "our DFT code", "energy_above_hull_meV_per_atom": 60, "magnetic_order": "none"}, "run_times": {"this_property": ["Our DFT code, r²SCAN single point with Bader charges (14 atoms, 144 k-points): 69 s on 4 vCPUs (Intel Xeon)."]}}